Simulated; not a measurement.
{"formula": "K2Pb(OH)6", "space_group": "R-3", "property": "point defect", "of": {"defect": "interstitial K"}, "method": {"name": "r²SCAN supercell at one k-point, searched from several starting structures in PBEsol, relaxed in VASP, given its energies by single points in our DFT code, corrected for its size, and set against HSE06's band edges", "program": "VASP 6.6.1 for the supercells' structures, with our DFT code for their energies, our DFT code for the band edges and the permittivity, and pydefect 0.10.1 for the correction", "known_error": "This sort of defect wasn't checked systematically, but donors' levels deeper than 0.1 eV were 0.4 eV from measured ones on average, and anion vacancies' 0.6 eV; formation energies were 0.5 eV off for Schottky and Frenkel pairs, nearly all in halides, and a like calculation of neutral oxygen vacancies was 0.8 eV off. All those tests but the oxygen vacancies' had VASP's energies for the supercells, and not our DFT code's. The cells weren't relaxed again in our DFT code, which would usually change the energies only slightly."}, "notes": ["Charges from +1 to −1 were calculated, in a supercell of 105 atoms whose images lie 11.0 Å apart. There, at one mean-value k-point, away from Γ, VASP relaxed seven defect structures with PBEsol, and then, with r²SCAN, the best at each charge that the defect held. A relaxation stops, often at its first step in the second functional, once it is predicted to gain under 4 meV more in the first or 8 meV in the second, and that gain is counted. One that runs out of steps may have up to 50 meV left. The size correction (after Kumagai and Oba) uses a static permittivity of 7.0 to 7.9 by axis.", "Only its likeliest places were calculated, so a lower one may have been missed. Only the nearest neighbours are listed, so longer bonds may be left out. In such a compound of Pb, HSE06's gap may be too wide as well as too narrow, and the levels' depths err with it. The edges' error also passes into the formation energies of charged states, and of those with a shallow or localised carrier.", "The remaining notes are on the crystal's structure and ground state.", "The gap in r²SCAN is typically 20 to 30% too narrow, by our tests."], "caution": "Some of these results are doubtful; see the notes after them.", "structure": {"cell": {"a": 6.641, "c": 12.839}, "sites": [["K", "6c", 0, 0, 0.2875], ["Pb", "3a", 0, 0, 0], ["O", "18f", 0.0293, 0.4472, 0.762], ["H", "18f", 0.0018, 0.449, 0.1953]], "relaxed_in": "r²SCAN", "starting_structure": "a calculated one from the Materials Project"}, "values": {"host_band_gap_eV": 3.79, "stable_charges": null, "transition_levels": [{"charges": "+1/0", "above_valence_band_eV": null, "below_conduction_band_eV": null}], "formation_energy_with_fermi_level_at_valence_band_top_eV": {"+1": -0.98, "0": null}, "formation_energy_with_fermi_level_in_mid_gap_eV": null, "growth_for_these_energies": {"chemical_potentials_from_elements_at_0_K_eV": {"K": -2.14}, "in_equilibrium_with": ["solid KOH·H₂O from the Materials Project", "solid PbO from the Materials Project", "solid KOH from the Materials Project"]}, "opposite_growth": {"chemical_potentials_from_elements_at_0_K_eV": {"K": -2.53}, "in_equilibrium_with": ["solid KOH·H₂O from the Materials Project", "solid PbO from the Materials Project", "solid Pb₃O₂(OH)₂ from the Materials Project"], "adds_to_formation_energy_eV": 0.39}, "unpaired_electrons": {"+1": 0, "0": 1}}, "ground_state": {"method": "r²SCAN", "program": "our DFT code", "energy_above_hull_meV_per_atom": 0, "magnetic_order": "none"}, "notes_on_the_results": {"notes": ["Aligned by the mean electrostatic potential, HSE06's valence-band top lies 0.69 eV below r²SCAN's, and its conduction-band bottom 0.31 eV above r²SCAN's, whose gap is 2.79 eV with the supercell's settings. These values leave out spin–orbit coupling, which hardly changes the ground state's gap. Unless it is said below, a deep level stays put while those edges move, so its depth changes by that edge's shift.", "The formation energies and levels are from single points in our DFT code with r²SCAN, at the same k-point, on the structures that VASP relaxed: the perfect cell's and the defect's at charges of +1 and −1, and also as the trapped electron distorts it. The elements' energies are our DFT code's too, as the chemical potentials are. The structures, the spins, the orbitals that decide which states count and the relaxation that follows a capture are VASP's. So are r²SCAN's own gap and band edges above.", "At a charge of +1, it has 6 H at 2.36 to 2.40 Å, 6 O at 2.48 to 2.53 Å and 2 K at 2.92 to 3.07 Å. At a charge of −1, it has 6 H at 2.39 to 2.47 Å, 6 O at 2.48 to 2.73 Å and 1 K at 2.82 Å, and one K atom has moved 0.9 Å away from it. At a charge of 0 the defect has the localised electron. 29% of its orbital is on one Pb, with 60% in all on six O nearby. The Pb's 6 bonds to O, of 2.17 to 2.20 Å, lengthen by 0.16 Å.", "By these energies the crystal can't form from H₂ and O₂ at 1000 K and 1 bar (−0.71 eV for H and −1.10 eV for O), so the growth that needs the least of those gases is taken, whether or not it is the best. From its element at 0 K, whatever else that would form, it costs 2.14 eV less.", "The following capture's numbers are only for information, and aren't settled, since the energy of one of its two charges isn't. At a charge of 0 the defect can capture a hole from the valence-band top, which frees 2.87 eV. The atoms then move, by 2.8 amu^½ Å in mass-weighted distance, and give 1.26 eV to phonons, so the emission peaks at 1.61 eV. Of that relaxation, 0.28 eV is the correction for the cell's size, mostly for the ions' polarisation beyond it. The motion and its forces are only those within the cell. By the forces that set off that motion, the phonons' mean energy is 81 meV, and so the Huang–Rhys factor is 16. That makes the band 0.75 eV wide at half its height in the cold, and 0.79 eV at 300 K. The two states' parabolas cross 0.52 eV up, which is the classical barrier to capture without light. Any error in HSE06's gap passes into these energies.", "At a charge of −1 the defect has more electrons than its kind usually holds. The extra electrons may be trapped on the host's atoms beside it, and no run shows whether they would be lower if trapped far away.", "At a charge of 0 the electron is loosely trapped. In our tests such ones came out up to 1.1 eV deeper than in HSE06, so that charge's energy and levels aren't settled. A charge more negative than 0 would be unusual for this defect, and isn't counted. That charge may be the lowest in mid-gap, so the energy there isn't settled. Whether a charge more negative than 0 is stable isn't known, since that turns on an energy that this method can't give.", "These numbers aren't settled, and are only for information. The charges that came out stable are +1, 0 and −1. With the Fermi level at the valence-band top, the formation energy came out at 1.89 eV at a charge of 0 and 5.60 eV at −1. A localised carrier's energy is from an orbital of the distorted cell without it, and moves with its band edge from r²SCAN to HSE06. Counted from the valence-band top, the runs put the level (+1/0) at 2.87 eV and the level (0/−1) at 3.71 eV. In mid-gap the formation energy came out at 0.92 eV.", "With the Fermi level less than 0.98 eV above the valence-band top its energy is below zero, so it would form until it had pushed the Fermi level back."]}, "run_times": {"this_property": ["Our DFT code, r²SCAN single point (15 atoms, 4×4×4 k-mesh): 5 s on 4 vCPUs (Intel Xeon).", "Our DFT code, HSE06 single point (15 atoms, 4×4×4 k-mesh): 23 s on 16 vCPUs (Intel Xeon).", "Our DFT code, r²SCAN single point with band energies (15 atoms, 5×5×5 k-mesh, bands at 4 k-points): 9 s on 4 vCPUs (Intel Xeon).", "Our DFT code, r²SCAN DFPT Γ-point phonons, permittivity and Born charges with their ground state (15 atoms, 80 k-points, further k-points of its own for the field's response): 22 s on 16 vCPUs (AMD EPYC).", "pydefect, finite-size charge corrections, 15 runs: 2 to 3 s each on 4 vCPUs (AMD EPYC), summing to 37 s.", "Our DFT code, r²SCAN single point, 4 runs (1 k-point): from 25 s to 28 s (both of those: 106 atoms, charged cell) on 4 vCPUs (Intel Xeon), summing to 1.7 min.", "Our DFT code, r²SCAN single point with band energies (15 atoms, 5×5×5 k-mesh, bands at 17 k-points): 8 s on 4 vCPUs (Intel Xeon).", "Its runs, timed or not, include those on the perfect crystal, and any on an element, but not those behind its hull of competing phases."]}}